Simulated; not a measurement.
{"material": "amorphous Al₆₈Sr₃₂ oxide", "family": "amorphous high-κ oxides", "design": {"base": "Al", "second": "Sr", "second_percent": 32, "third": null, "third_percent": 0, "fourth": null, "fourth_percent": 0, "nitrogen": 0}, "nominal_atomic_percent": {"Al": 29.06, "O": 57.26, "Sr": 13.68}, "method": "The learned potential PET-MAD-S 1.6 cooled 6 melts of about 102 atoms (starting temperature 3500 to 3900 K) at 77 to 87 K/ps, with its pressure corrected to DFT's, to 45% of their starting temperature, and then to 300 K in a few ps. r²SCAN+rVV10 then relaxed each glass's atoms and volume at 0 K. Springs kept the hot anions from pairing. So fast a quench leaves more disorder than a real glass has, and the composition may really crystallise or unmix. VASP then calculated the cells in r²SCAN+rVV10 at one k-point, without spin. A cell counts as relaxed if no force is over 0.15 eV/Å. A learned potential proposes how the ions follow a strain or a field, and directions in which it slides are pinned. That can leave one cell's modulus a fifth too high. The moduli are Voigt's averages, an upper bound. Neighbours are counted within 1.32 times the cation's usual distance to its three nearest anions, and their means are over the cations. The mean bond length averages each kind of bond's median. The formation energy is from the elements' crystals and molecules, whose runs had their own cutoff and k-meshes, with no correction. The electrons' responses are plain r²SCAN's. The spectrum is of independent electrons on a finer mesh, with the empty bands raised by HSE06's shift. Tauc's line is fitted where α is 30,000 to 200,000 per cm, and no gap is given where it ends well below the cells' lowest transitions. The index is at 633 nm, from ε∞ in a finite field, with that spectrum's dispersion.", "check_against_measurements": {"summary": "Against measurements on dense films and bulk glasses of oxides and oxynitrides, this method's mean error, and its root-mean-square error in a change, were: density 1% low and 5% (45 cases); Young's modulus 18% low and 21% (29 cases); index 1% high and 3% (34 cases); dielectric constant κ 3% low and 37% (76 cases); Tauc gap 13% low and 23% (31 cases, and 1 with no value). Over amorphous materials of all sorts, they were 1% high and 2% for 50 bond lengths, and 1% high and 13% for 53 coordination numbers. No formation energy or thermal conductivity was compared.", "properties": {"density": {"bar": "met", "least_change_taken_as_resolved": "12%"}, "Young's modulus": {"bar": "missed, with an error in a change of 21% (23% among films), against a bar of 11% and 64% for predicting no change", "least_change_taken_as_resolved": "26%"}, "refractive index": {"bar": "missed, with an error in a change of 4.1% among films, against a bar of 3.5% and 19% for predicting no change", "least_change_taken_as_resolved": "7%"}, "dielectric constant κ": {"bar": "missed, with an error in a change of 37% (45% among films), against a bar of 15% and 90% for predicting no change", "least_change_taken_as_resolved": "57%"}, "Tauc gap": {"bar": "missed, with an error in a change of 23%, against a bar of 9% and 39% for predicting no change", "least_change_taken_as_resolved": "26%"}, "mean bond length": {"bar": "missed, with an error in a change of 2.7% among films, against a bar of 2% and 22% for predicting no change", "least_change_taken_as_resolved": "4%"}, "mean coordination number": {"bar": "missed, with an error in a change of 13% (15% among films), against a bar of 10% and 69% for predicting no change", "least_change_taken_as_resolved": "17%"}}}, "density_g_per_cm3": {"mean": 3.472, "standard_error": 0.022, "cells": 6}, "youngs_modulus_gpa": {"mean": 87.463, "standard_error": 2.093, "cells": 6}, "refractive_index": {"mean": 1.671, "standard_error": 0.004, "cells": 4}, "static_dielectric_constant": {"mean": 9.674, "standard_error": 0.308, "cells": 4}, "tauc_gap_ev": {"mean": 5.073, "standard_error": 0.076, "cells": 4}, "mean_coordination": {"mean": 4.897, "standard_error": 0.072, "cells": 6}, "mean_bond_length_angstrom": {"mean": 2.119, "standard_error": 0.013, "cells": 6}, "formation_energy_ev_per_atom": {"mean": -3.253, "standard_error": 0.004, "cells": 6}, "reuss_lower_bound_on_youngs_modulus_gpa": 80.069, "neighbours": {"Al": {"O": {"number": 4.101, "median_distance_angstrom": 1.767}}, "O": {"Al": {"number": 2.08, "median_distance_angstrom": 1.767}, "Sr": {"number": 1.575, "median_distance_angstrom": 2.583}}, "Sr": {"O": {"number": 6.583, "median_distance_angstrom": 2.583}}}, "spectrum": {"note": "Near and below the gap it includes the defect states that so fast a quench leaves.", "photon_energy_ev": [4.1, 4.6, 5.1, 5.6, 6.1, 6.6, 7.1, 7.6, 8.1], "epsilon_2": [0.0, 0.004, 0.027, 0.087, 0.225, 0.434, 0.663, 0.944, 1.289]}, "notes_on_the_results": {"remarks": ["HSE06's highest filled and lowest empty levels at Γ, which may be a defect's, lie 4.36, 4.93, 4.58, 4.75 eV apart in the cells. It puts the six levels on each side of the gap 1.09 eV further apart, on average, than r²SCAN does.", "Tauc's line is fitted to the cells' mean r²SCAN spectrum of independent electrons, raised by that much, where α is 30,000 to 200,000 cm⁻¹. α first reaches 10,000 cm⁻¹ at 5.50 eV and 100,000 cm⁻¹ at 6.90 eV.", "The cells' own indices are 1.683, 1.669, 1.670, 1.662, and those cells' mean density is 3.464 g/cm³."]}, "run_times": ["melt and quench on the learned potential PET-MAD-S 1.6 (with VASP's single points, to correct its pressure), 6 runs (98 to 103 atoms): 6,741 to 10,944 s each on 4 vCPUs (AMD EPYC).", "r²SCAN+rVV10 relaxation in VASP, 6 runs (98 to 103 atoms): 309 to 832 s each on 16 vCPUs (AMD EPYC, Intel Xeon).", "r²SCAN response to a field in VASP, 4 runs (103 atoms): 737 to 1,138 s each on 16 vCPUs (AMD EPYC, Intel Xeon).", "r²SCAN+rVV10 force constants in VASP, 4 runs (103 atoms): 472 to 678 s each on 16 vCPUs (AMD EPYC, Intel Xeon).", "r²SCAN+rVV10 elastic constants in VASP, 6 runs (98 to 103 atoms): 952 to 1,231 s each on 16 vCPUs (AMD EPYC, Intel Xeon).", "HSE06 levels in VASP, 4 runs (103 atoms): 147 to 329 s each on 16 vCPUs (AMD EPYC, Intel Xeon).", "r²SCAN optical spectrum in VASP, 4 runs (103 atoms): 667 to 944 s each on 16 vCPUs (AMD EPYC, Intel Xeon)."]}